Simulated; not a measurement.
{"formula": "MnAl3", "space_group": "I4/mmm", "property": "relaxed structure and formation energy", "method": {"name": "r²SCAN", "program": "dft", "known_error": "On magnetic metals in our tests, it missed measured formation enthalpies by 0.08 eV per atom and volumes by 2% on average. Its competing phases and elements may have used any of our builds. Put on one zero, their energies agreed within 0.13 meV per atom in nine of ten, but about one magnetic run in fifty ended in another state."}, "notes": ["A learned potential took the relaxation's first steps, and DFT finished it. No distortion of lower symmetry was looked for, except any that an order of spins or orbitals brings, so the crystal may be unstable against one.", "The hull is built from a list of measured and predicted phases of these elements, in the same method. Most of those were relaxed by a learned potential and then loosely by DFT, which in a few left the potential's cell as it was.", "In our tests the cohesive energies of 22 transition metals missed by 0.4 eV per atom on average, and a compound carries its elements' errors in proportion.", "The states at the Fermi level are averaged over about 0.1 eV.", "A label such as Al1 counts that element's sites, in the structure's order.", "The formation energy is relative to antiferromagnetic δ-Mn (lower in r²SCAN than its usual form) and fcc Al.", "r²SCAN can give a metal moments that are too large, or that the real one lacks, and can choose the wrong order."], "caution": "Some of these results are doubtful; see the notes after them.", "structure": {"cell": {"a": 3.828, "c": 16.006}, "sites": [["Mn", "4e", 0, 0, 0.1255], ["Al", "4c", 0, 0.5, 0], ["Al", "4d", 0, 0.5, 0.25], ["Al", "4e", 0, 0, 0.3759]], "relaxed_in": "r²SCAN", "before_relaxation": {"source": "a calculated one from the Alexandria database", "space_group": "I4/mmm", "cell": {"a": 3.791, "c": 15.799}, "sites": [["Mn", "4e", 0, 0, 0.1257], ["Al", "4c", 0, 0.5, 0], ["Al", "4d", 0, 0.5, 0.25], ["Al", "4e", 0, 0, 0.3768]]}}, "values": {"formation_energy_eV_per_atom": -0.195, "energy_above_hull_meV_per_atom": 28, "cohesive_energy_eV_per_atom": 3.7, "band_gap_eV": 0.0, "states_at_fermi_level_per_eV_per_atom": 0.33, "unenhanced_sommerfeld_coefficient_mJ_per_K2_per_mol_of_atoms": 0.77, "density_g_per_cm3": 3.85, "volume_Å3_per_atom": 14.66, "magnetic_order": "antiferromagnetic", "kind_of_order_is_decided_in_this_method": true, "net_moment_μB_per_formula_unit": 0.0, "dimensions_of_bonding": 3, "is_polar": false, "nearest_neighbours_Å": {"Al–Al": 2.71, "Mn–Al": 2.71}, "neighbours": {"Mn": "12 Al (4 at 2.71, 4 at 2.76 and 4 at 2.77 Å) [cuboctahedron]", "Al1": "8 Al (4 at 2.71 and 4 at 2.76 Å) and 4 Mn at 2.77 Å [cuboctahedron]", "Al2": "8 Al (4 at 2.71 and 4 at 2.78 Å) and 4 Mn at 2.76 Å [cuboctahedron]", "Al3": "4 Mn at 2.71 Å and 8 Al (4 at 2.76 and 4 at 2.78 Å) [cuboctahedron]"}, "shortest_distances_of_other_pairs_Å": {"Mn–Mn": 3.83}, "lowest_mixture_of_other_formulas": [{"formula": "Mn3Al10", "space_group": "P6_3/mmc", "share_of_atoms": 0.867, "formation_energy_eV_per_atom": -0.214, "structure_is_from": "the Materials Project"}, {"formula": "Mn3Al5", "space_group": "I4/mmm", "share_of_atoms": 0.133, "formation_energy_eV_per_atom": -0.283, "structure_is_from": "Alexandria"}], "energy_above_that_mixture_meV_per_atom": 28}, "measured": ["Measured on MnAl3 (phase not stated): band gap 0 eV (metallic, no gap).", "Measured on MnAl3 (phase not stated): density 3.896 g/cm³ (X-ray).", "Measured on MnAl3 (phase not stated): formation enthalpy -0.166 eV/atom (298 K).", "Measured on MnAl3 (phase not stated): formation enthalpy -15.3 kcal/mol, or -0.166 eV/atom (298 K)."], "notes_on_the_results": {"notes": ["Another structure of this formula, one built by analogy with a form of CrAl₃, in space group I4/mmm too but with its atoms arranged differently, lies 23 meV per atom below the crystal. That structure has a formation energy of −0.218 eV per atom and 14.2 Å³ per atom, and is listed with 4 atoms in its primitive cell. On its own mesh of k-points, that structure's gap is zero in r²SCAN.", "In its magnetic order, a distortion strains the crystal by up to 0.2%, which is averaged out in the structure that is given."]}, "run_times": {"relaxation_and_ground_state": ["The learned potential PET-OMat, first guess at the structure, which DFT may not use (8 atoms): 8 s on 4 vCPUs (AMD EPYC).", "r²SCAN single point, 10 runs: from 7 s (8 atoms, 243 k-points, light settings) to 24 s (8 atoms, 800 k-points, spin-polarised) on 4 vCPUs (Intel Xeon), summing to 2.3 min.", "r²SCAN single point, 6 runs (16 atoms, spin-polarised): from 6 s (200 k-points, light settings) to 20 s (288 k-points, light settings) on 16 vCPUs (Intel Xeon), summing to 66 s.", "r²SCAN relaxation, 4 runs (spin-polarised): from 10 s (8 atoms, 400 k-points, 6 steps) to 30 s (16 atoms, 200 k-points, 6 steps) on 16 vCPUs (Intel Xeon), summing to 82 s.", "r²SCAN single point with band energies (16 atoms, 400 k-points, bands at 168 k-points, spin-polarised): 47 s on 16 vCPUs (Intel Xeon).", "Together these used 62 vCPU-minutes."]}}